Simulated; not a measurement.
{"series": "A free film of a compound in the phase polar orthorhombic (Pca2₁) with (100) faces, 12 layers of cations thick, at its crystal's own lattice, bare", "what_changes": "the compound", "about": "These values are gathered from the members' own records, and the series may have further members that aren't given here. A pair of members is compared in the methods that have both. The methods disagree on it if two put it in opposite orders, each by more than any stated margin, and it's otherwise too close to tell if one is within that margin. Signs are counted likewise. A percentage is null where the mean size is within the margin. Agreement between methods doesn't show that they're right.", "quantities": [{"quantity": "the mean surface energy of its two faces, in J/m²", "methods_and_checks": ["Single points, in VASP unless another code is named, on r²SCAN+rVV10 structures that the learned potential PET-MAD searched, at 0 K with static nuclei. One-shot HSE06 is HSE06's energy and levels on r²SCAN+rVV10's orbitals, without self-consistency. r²SCAN+rVV10's bare surface energies, as means over Wulff shapes, against 17 measured on oxides, nearly all by calorimetry on powders: 28% off on average (our mark is 25%), and 7 are too large in size; the changes between them are 79% off (mark 50%), and 37 of 49 go the right way. This missed our marks. The measurements disagree too: monoclinic ZrO2 has 3.45 J/m² by its heat of solution (Radha et al., 2009), and 1.93 by that of adsorbing water (Drazin and Castro, 2015). r²SCAN+rVV10's shifts of the outer atoms, against 18 from diffraction on TiO2, Al2O3, MgO and ZnO: 64% off on average (our mark is 40%), and 12 are too large in size; 16 of 18 have the right sign. This missed our marks. A search with twice the effort, from another seed, found a lower form, by over 0.02 J/m², in 0 of 40 bare films that keep their phase. The largest gain was 0.00 J/m², or 0% of their mean surface energy. The records give the forms so found, but a film with no such start may have missed as much."], "members": [{"member": "HfO2", "r²SCAN+rVV10": 1.993, "r²SCAN": 1.707, "PBEsol": 1.638, "LDA": 1.918, "one-shot HSE06": 1.537}, {"member": "ZrO2", "r²SCAN+rVV10": 1.774, "r²SCAN": 1.513, "PBEsol": 1.462, "LDA": 1.74, "one-shot HSE06": 1.38, "PBEsol in Quantum ESPRESSO": 1.478}, {"member": "Hf0.5Zr0.5O2", "r²SCAN+rVV10": 1.883, "r²SCAN": 1.609, "PBEsol": 1.551, "LDA": 1.832, "one-shot HSE06": 1.458}], "agreement": {"margin": 0.02, "all methods": {"on_each_member's_sign": {"agree": 3, "disagree": 0}, "on_each_pair's_order": {"agree": 3, "disagree": 0}}, "r²SCAN against r²SCAN+rVV10": {"on_each_member's_sign": {"agree": 3, "disagree": 0}, "on_each_pair's_order": {"agree": 3, "disagree": 0}, "mean_difference": -0.274, "mean_absolute_difference_as_percent_of_the_mean_size": 14.5, "mean_absolute_difference_in_changes_between_members_as_percent_of_their_mean_size": 11.4}, "PBEsol against r²SCAN+rVV10": {"on_each_member's_sign": {"agree": 3, "disagree": 0}, "on_each_pair's_order": {"agree": 3, "disagree": 0}, "mean_difference": -0.333, "mean_absolute_difference_as_percent_of_the_mean_size": 17.7, "mean_absolute_difference_in_changes_between_members_as_percent_of_their_mean_size": 19.6}, "LDA against r²SCAN+rVV10": {"on_each_member's_sign": {"agree": 3, "disagree": 0}, "on_each_pair's_order": {"agree": 3, "disagree": 0}, "mean_difference": -0.0533, "mean_absolute_difference_as_percent_of_the_mean_size": 2.8, "mean_absolute_difference_in_changes_between_members_as_percent_of_their_mean_size": 18.7}, "one-shot HSE06 against r²SCAN+rVV10": {"on_each_member's_sign": {"agree": 3, "disagree": 0}, "on_each_pair's_order": {"agree": 3, "disagree": 0}, "mean_difference": -0.425, "mean_absolute_difference_as_percent_of_the_mean_size": 22.6, "mean_absolute_difference_in_changes_between_members_as_percent_of_their_mean_size": 28.3}}}, {"quantity": "the film's energy over the compound's usual crystal, in meV per cation", "methods_and_checks": ["Single points, in VASP unless another code is named, on r²SCAN+rVV10 structures that the learned potential PET-MAD searched, at 0 K with static nuclei. One-shot HSE06 is HSE06's energy and levels on r²SCAN+rVV10's orbitals, without self-consistency. r²SCAN+rVV10's bare surface energies, as means over Wulff shapes, against 17 measured on oxides, nearly all by calorimetry on powders: 28% off on average (our mark is 25%), and 7 are too large in size; the changes between them are 79% off (mark 50%), and 37 of 49 go the right way. This missed our marks. The measurements disagree too: monoclinic ZrO2 has 3.45 J/m² by its heat of solution (Radha et al., 2009), and 1.93 by that of adsorbing water (Drazin and Castro, 2015). r²SCAN+rVV10's shifts of the outer atoms, against 18 from diffraction on TiO2, Al2O3, MgO and ZnO: 64% off on average (our mark is 40%), and 12 are too large in size; 16 of 18 have the right sign. This missed our marks. A search with twice the effort, from another seed, found a lower form, by over 0.02 J/m², in 0 of 40 bare films that keep their phase. The largest gain was 0.00 J/m², or 0% of their mean surface energy. The records give the forms so found, but a film with no such start may have missed as much."], "members": [{"member": "HfO2", "r²SCAN+rVV10": 306.7, "r²SCAN": 285.9, "PBEsol": 275.2, "LDA": 300.6, "one-shot HSE06": 273.8}, {"member": "ZrO2", "r²SCAN+rVV10": 272.3, "r²SCAN": 252.5, "PBEsol": 248.0, "LDA": 273.0, "one-shot HSE06": 247.1}, {"member": "Hf0.5Zr0.5O2", "r²SCAN+rVV10": 288.5, "r²SCAN": 268.0, "PBEsol": 260.9, "LDA": 286.4, "one-shot HSE06": 259.5}], "agreement": {"margin": 3.0, "all methods": {"on_each_member's_sign": {"agree": 3, "disagree": 0}, "on_each_pair's_order": {"agree": 3, "disagree": 0}}, "r²SCAN against r²SCAN+rVV10": {"on_each_member's_sign": {"agree": 3, "disagree": 0}, "on_each_pair's_order": {"agree": 3, "disagree": 0}, "mean_difference": -20.4, "mean_absolute_difference_as_percent_of_the_mean_size": 7.0, "mean_absolute_difference_in_changes_between_members_as_percent_of_their_mean_size": 2.9}, "PBEsol against r²SCAN+rVV10": {"on_each_member's_sign": {"agree": 3, "disagree": 0}, "on_each_pair's_order": {"agree": 3, "disagree": 0}, "mean_difference": -27.8, "mean_absolute_difference_as_percent_of_the_mean_size": 9.6, "mean_absolute_difference_in_changes_between_members_as_percent_of_their_mean_size": 20.9}, "LDA against r²SCAN+rVV10": {"on_each_member's_sign": {"agree": 3, "disagree": 0}, "on_each_pair's_order": {"agree": 3, "disagree": 0}, "mean_difference": -2.5, "mean_absolute_difference_as_percent_of_the_mean_size": 1.0, "mean_absolute_difference_in_changes_between_members_as_percent_of_their_mean_size": 19.8}, "one-shot HSE06 against r²SCAN+rVV10": {"on_each_member's_sign": {"agree": 3, "disagree": 0}, "on_each_pair's_order": {"agree": 3, "disagree": 0}, "mean_difference": -29.0, "mean_absolute_difference_as_percent_of_the_mean_size": 10.0, "mean_absolute_difference_in_changes_between_members_as_percent_of_their_mean_size": 22.4}}}, {"quantity": "the film's gap, in eV", "methods_and_checks": ["Single points, in VASP unless another code is named, on r²SCAN+rVV10 structures that the learned potential PET-MAD searched, at 0 K with static nuclei. One-shot HSE06 is HSE06's energy and levels on r²SCAN+rVV10's orbitals, without self-consistency. The crystals' ionisation energies in HSE06, one-shot or self-consistent, against 9 from photoemission on oxides and GaN: 7% off on average (our mark is 10%), and 3 are too large in size; the changes between them are 71% off (mark 50%), and 24 of 27 go the right way. This missed our marks. A search with twice the effort, from another seed, found a lower form, by over 0.02 J/m², in 0 of 40 bare films that keep their phase. The largest gain was 0.00 J/m², or 0% of their mean surface energy. The records give the forms so found, but a film with no such start may have missed as much. One-shot gaps are wider than self-consistent ones by 10% in TiO2, 32% in CeO2, and within 5% of them in our other compounds that had both."], "members": [{"member": "HfO2", "r²SCAN+rVV10": 4.29, "one-shot HSE06": 5.54}, {"member": "ZrO2", "r²SCAN+rVV10": 4.01, "one-shot HSE06": 5.22}, {"member": "Hf0.5Zr0.5O2", "r²SCAN+rVV10": 3.62, "one-shot HSE06": 4.85}], "agreement": {"margin": 0.05, "one-shot HSE06 against r²SCAN+rVV10": {"on_each_member's_sign": {"agree": 3, "disagree": 0}, "on_each_pair's_order": {"agree": 3, "disagree": 0}, "mean_difference": 1.23, "mean_absolute_difference_as_percent_of_the_mean_size": 31.0, "mean_absolute_difference_in_changes_between_members_as_percent_of_their_mean_size": 6.0}}}, {"quantity": "the crystal's ionisation energy through the film's faces, as their mean, in eV", "methods_and_checks": ["Single points, in VASP unless another code is named, on r²SCAN+rVV10 structures that the learned potential PET-MAD searched, at 0 K with static nuclei. One-shot HSE06 is HSE06's energy and levels on r²SCAN+rVV10's orbitals, without self-consistency. The crystals' ionisation energies in HSE06, one-shot or self-consistent, against 9 from photoemission on oxides and GaN: 7% off on average (our mark is 10%), and 3 are too large in size; the changes between them are 71% off (mark 50%), and 24 of 27 go the right way. This missed our marks. A search with twice the effort, from another seed, found a lower form, by over 0.02 J/m², in 0 of 40 bare films that keep their phase. The largest gain was 0.00 J/m², or 0% of their mean surface energy. The records give the forms so found, but a film with no such start may have missed as much. One-shot gaps are wider than self-consistent ones by 10% in TiO2, 32% in CeO2, and within 5% of them in our other compounds that had both."], "members": [{"member": "HfO2", "r²SCAN+rVV10": 8.04, "one-shot HSE06": 8.8}, {"member": "ZrO2", "r²SCAN+rVV10": 7.79, "one-shot HSE06": 8.54}, {"member": "Hf0.5Zr0.5O2", "r²SCAN+rVV10": 7.9, "one-shot HSE06": 8.65}], "agreement": {"margin": 0.05, "one-shot HSE06 against r²SCAN+rVV10": {"on_each_member's_sign": {"agree": 3, "disagree": 0}, "on_each_pair's_order": {"agree": 3, "disagree": 0}, "mean_difference": 0.753, "mean_absolute_difference_as_percent_of_the_mean_size": 9.5, "mean_absolute_difference_in_changes_between_members_as_percent_of_their_mean_size": 4.0}}}, {"quantity": "the mean surface stress, in N/m", "methods_and_checks": ["Single points, in VASP unless another code is named, on r²SCAN+rVV10 structures that the learned potential PET-MAD searched, at 0 K with static nuclei. One-shot HSE06 is HSE06's energy and levels on r²SCAN+rVV10's orbitals, without self-consistency. It hasn't been checked against measurements. A search with twice the effort, from another seed, found a lower form, by over 0.02 J/m², in 0 of 40 bare films that keep their phase. The largest gain was 0.00 J/m², or 0% of their mean surface energy. The records give the forms so found, but a film with no such start may have missed as much."], "members": [{"member": "HfO2", "r²SCAN+rVV10": 1.34}, {"member": "ZrO2", "r²SCAN+rVV10": 0.82}, {"member": "Hf0.5Zr0.5O2", "r²SCAN+rVV10": 1.14}]}, {"quantity": "the polar shift in the film's middle, as a percentage of the crystal's", "methods_and_checks": ["Single points, in VASP unless another code is named, on r²SCAN+rVV10 structures that the learned potential PET-MAD searched, at 0 K with static nuclei. One-shot HSE06 is HSE06's energy and levels on r²SCAN+rVV10's orbitals, without self-consistency. It hasn't been checked against measurements. A search with twice the effort, from another seed, found a lower form, by over 0.02 J/m², in 0 of 40 bare films that keep their phase. The largest gain was 0.00 J/m², or 0% of their mean surface energy. The records give the forms so found, but a film with no such start may have missed as much."], "members": [{"member": "HfO2", "r²SCAN+rVV10": 99.0}, {"member": "ZrO2", "r²SCAN+rVV10": 98.0}, {"member": "Hf0.5Zr0.5O2", "r²SCAN+rVV10": 98.0}]}]}